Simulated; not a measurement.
{"formula": "CsKCl2", "space_group": "R-3m", "property": "relaxed structure and formation energy", "method": {"name": "r²SCAN+rVV10", "program": "dft"}, "notes": ["A learned potential took the relaxation's first steps, and DFT finished it. No distortion of lower symmetry was looked for, except any that an order of spins or orbitals brings, so the crystal may be unstable against one.", "The hull is built from a list of measured and predicted phases of these elements, in the same method. Most of those were relaxed by a learned potential and then loosely by DFT, which in a few left the potential's cell as it was.", "The formation energy is relative to bcc Cs, bcc K and Cl₂ molecules.", "The gap of a halide in r²SCAN+rVV10 is typically 25 to 35% too narrow, by our tests."], "structure": {"cell": {"a": 4.603, "c": 23.19}, "sites": [["Cs", "3a", 0, 0, 0], ["K", "3b", 0, 0, 0.5], ["Cl", "6c", 0, 0, 0.2402]], "relaxed_in": "r²SCAN+rVV10", "before_relaxation": {"source": "a calculated one from the Alexandria database", "space_group": "R-3m", "cell": {"a": 4.75, "c": 23.343}, "sites": [["Cs", "3a", 0, 0, 0], ["K", "3b", 0, 0, 0.5], ["Cl", "6c", 0, 0, 0.2413]]}}, "values": {"formation_energy_eV_per_atom": -2.283, "energy_above_hull_meV_per_atom": 31, "cohesive_energy_eV_per_atom": 3.36, "band_gap_eV": 5.52, "gap_is_direct": true, "least_direct_gap_eV": 5.52, "density_g_per_cm3": 2.84, "volume_Å3_per_atom": 35.45, "magnetic_order": "none", "dimensions_of_bonding": 3, "is_polar": false, "nearest_neighbours_Å": {"K–Cl": 3.16, "Cs–Cl": 3.42}, "neighbours": {"Cs": "6 Cl at 3.42 Å [CsCl₆ octahedron, angles 84 to 96°]", "K": "6 Cl at 3.16 Å [KCl₆ octahedron, angles 86 to 94°]", "Cl": "3 K at 3.16 Å and 3 Cs at 3.42 Å"}, "lowest_mixture_of_other_formulas": [{"formula": "CsCl", "space_group": "Pm-3m", "share_of_atoms": 0.5, "formation_energy_eV_per_atom": -2.341, "structure_is_from": "the Materials Project"}, {"formula": "KCl", "space_group": "Fm-3m", "share_of_atoms": 0.5, "formation_energy_eV_per_atom": -2.288, "structure_is_from": "the Materials Project"}], "energy_above_that_mixture_meV_per_atom": 31}, "notes_on_the_results": {"notes": ["Learned potentials relaxed some other structures of this formula and put them higher, and DFT didn't calculate them. The nearest are in space groups P4/nmm and C2/c, and are estimated to lie about 110 and 150 meV per atom higher.", "The relaxed crystal is itself among the listed phases, one from Alexandria.", "No moments survive from a start with parallel spins.", "The band gap is direct, at Γ."], "on_the_method": {"known_error": "On compounds with a large volume per atom in our tests, it missed measured formation enthalpies by 0.06 eV per atom and volumes by 1.7% on average. Its competing phases and elements may have used any of our builds. Put on one zero, their energies agreed within 0.13 meV per atom in nine of ten, but about one magnetic run in fifty ended in another state."}}, "run_times": {"relaxation_and_ground_state": ["The learned potential PET-MAD, first guess at the structure, which DFT may not use (4 atoms): 11 s on 4 vCPUs (Intel Xeon).", "r²SCAN+rVV10 single point (4 atoms, 64 k-points, spin-polarised): 6 s on 4 vCPUs (Intel Xeon).", "r²SCAN+rVV10 relaxation, 2 runs (4 atoms): 6 s (64 k-points, 5 steps) and 6 s (256 k-points, 2 steps) on 4 vCPUs (Intel Xeon).", "r²SCAN+rVV10 single point with band energies, 2 runs (4 atoms, 64 k-points): 5 s (bands at 3 k-points) and 7 s (bands at 48 k-points) on 4 vCPUs (Intel Xeon).", "Together these used 2.7 vCPU-minutes."]}}